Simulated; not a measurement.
{"formula": "Pu2Cl5", "space_group": "C2/c", "property": "magnetic ground state among collinear orders", "method": {"name": "r²SCAN+U (U = 1 eV on Pu)", "program": "dft", "known_error": "Our tests don't give its error for the magnetic order of a compound of Np or Pu, and it can choose the wrong order, or give one to a crystal that really has none."}, "notes": ["The moments are spins alone, and a site's is that within a sphere whose radius is about 0.4 of its atom's shortest bond.", "The values with spin–orbit coupling rest on a further run, with no atom moved and the spins started along c. All the others leave it out. A small change in an actinide's spin doesn't show that the coupling matters little.", "In our tests, r²SCAN+U put plutonium's dihalides, Pu₂Cl₅ and Pu₂Br₅ 40 to 110 meV per atom below mixtures of the metal and the trihalide. That is doubtful, since a study of the phase diagram of Pu and PuCl₃ found no lower chloride (Los Alamos report LADC-5728).", "The moments on plutonium are the spins alone, without the orbital moment, which opposes the spin and is usually as large or larger. The real moments on plutonium, and their order, may be quite different, or they may vanish. With five 5f electrons plutonium's real moment is about 1 μB at most, and with six it is zero, so a larger spin here doesn't mean a larger real moment."], "caution": "Some of these results are doubtful; see the notes after them.", "structure": {"cell": {"a": 15.328, "b": 6.516, "c": 7.372, "beta": 97.66}, "sites": [["Pu", "8f", 0.1145, 0.2274, 0.0819], ["Cl", "4e", 0, 0.929, 0.25], ["Cl", "8f", 0.0848, 0.3769, 0.4295], ["Cl", "8f", 0.2182, 0.0782, 0.8147]], "relaxed_in": "r²SCAN+U (U = 1 eV on Pu)", "starting_structure": "a calculated one from the Open Quantum Materials Database"}, "values": {"magnetic_order": "ferromagnetic", "kind_of_order_is_decided_in_this_method": true, "net_moment_μB_per_formula_unit": 11.0, "magnetisation_T": 0.7, "site_moments_μB": {"Pu": 5.15}, "with_spin_orbit": {"sizes_of_spin_moments_μB": {"Pu": 4.99}, "net_spin_moment_μB_per_formula_unit": 10.72}, "without_it_on_the_same_k_points": {"sizes_of_spin_moments_μB": {"Pu": 5.15}, "net_spin_moment_μB_per_formula_unit": 11.0}, "list_of_orders": [{"order": "parallel spins", "energy_meV_per_magnetic_atom": 0}, {"order": "spins opposed in none of the Pu–Pu pairs at 4.49 Å, all at 4.56 Å, all at 4.63 Å, none at 5.59 Å and all at 5.63 Å", "energy_meV_per_magnetic_atom": 1.3}, {"order": "spins opposed in none of the Pu–Pu pairs at 4.49 Å, none at 4.56 Å, half at 4.63 Å, half at 5.59 Å and all at 5.63 Å", "energy_meV_per_magnetic_atom": 4.0}, {"order": "spins opposed in none of the Pu–Pu pairs at 4.49 Å, all at 4.56 Å, half at 4.63 Å, half at 5.59 Å and none at 5.63 Å", "energy_meV_per_magnetic_atom": 4.1}, {"order": "spins opposed in none of the Pu–Pu pairs at 4.49 Å, all at 4.56 Å, none at 4.63 Å, all at 5.59 Å and all at 5.63 Å", "energy_meV_per_magnetic_atom": 7.4}]}, "ground_state": {"method": "r²SCAN+U", "program": "dft", "energy_above_hull_meV_per_atom": 0}, "notes_on_the_results": {"notes": ["By their coarse meshes of k-points, the list's energies can be several meV off.", "The pairs that Cl bridges at over 140° are Pu–Cl–Pu at 5.59 Å (148°) and 5.63 Å (140°).", "This is the lowest state found from 12 collinear starts. The list's distances and energies, per Pu, are from rougher runs with fewer k-points, on the structure relaxed from parallel spins. With the full k-points, and relaxed only where that promised a gain, the best other state lies 1.4 meV per Pu higher. The list leaves out further states, from +6.5 up.", "The electrons with a U may settle in several states, and this is the lowest that a search found in this cell."]}}